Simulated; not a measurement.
{"material": "amorphous SiO₂/largely crystalline HfO₂ with an oxide layer of 75% V and 25% Be", "family": "dipole layers between amorphous silica and largely crystalline hafnia", "design": {"dopant": "Be", "codopant": "V", "share": 75}, "added_cations_1e14_per_cm2": {"Be": 1.81, "V": 5.44}, "method": "Learned potentials made this structure. NEP89 quenched the two films, and PET-MAD relaxed them, and then, with every mass set to 25 u, melted the middle of the stack at 5000 K, held it at 3200 K for 4.5 ps, cooled it to 1400 K in 9 ps and then to 100 K, and relaxed it. r²SCAN at 500 eV (PAW, Γ point, dipole correction) then relaxed it for up to 12 steps, towards 0.12 eV/Å. Atoms tagged 0 stayed where the potentials put them, and those tagged 2 moved as one body. The undoped stacks' and crystalline oxides' values were calculated beforehand in the DFT code, with the same PAW files. A threshold shift is the vacuum step of a blank, which is the same stack with a layer of HfO₂, less this stack's.", "check_against_measurements": "This method missed its check: for six elements, differences between mean shifts were 0.32 V off, where 0.25 was allowed and predicting no change gives 0.44. That supports a large change's direction, and not its size. The other quantities are unchecked. No measured shift was compared for Be. No measured shift was compared for V.", "limits": "There is no silicon channel, gate metal or fixed charge, and the layer was put at the interface by hand. The potentials have no explicit long-range electrostatics. PET-MAD's energies favour large dipoles more than r²SCAN's do, so it probably exaggerates differences between layers. The slab's free faces can set its gap. The melt's height is fixed by an assumed volume for each oxide, which the added thickness mostly repeats.", "note": "This is one small glass. Its step scatters from glass to glass by 0.6 to 1.2 V, depending on the layer, so only the mean of many is a prediction. A state's shares are as the DFT code divides it among the atoms, and another division would give other shares.", "zero_of_the_shifts": "The blank only adds HfO₂ to HfO₂, which should shift nothing, yet its vacuum step lies 0.26 ± 0.05 V from that of the stack with no layer, for an unknown cause. So the zero of these shifts is unsure by about that much, and those from the blank were mostly more negative than the measured ones.", "threshold_shift_of_all_cells_V": {"mean": 0.0, "standard_error": 0.072, "cells": 127, "mean_from_the_stack_with_no_layer": 0.265}, "r2SCAN": {"vacuum_step_hafnia_less_silica_eV": -0.964, "slab_gap_eV": 2.305, "highest_filled_state_shares": {"Si": 0.0, "O": 0.95, "Hf": 0.04, "V": 0.0, "Be": 0.0}, "lowest_empty_state_shares": {"Si": 0.0, "O": 0.25, "Hf": 0.04, "V": 0.71, "Be": 0.0}, "threshold_shift_V": -0.432, "largest_force_left_eV_per_angstrom": 0.106, "dopants": {"Be": {"effective_coordination_number": 3.75, "oxygen_bond_angstrom": 1.663, "share_of_its_oxygens_on_Si": 0.12, "share_of_its_oxygens_on_Hf": 0.25}, "V": {"effective_coordination_number": 3.98, "oxygen_bond_angstrom": 1.734, "share_of_its_oxygens_on_Si": 0.0, "share_of_its_oxygens_on_Hf": 0.71}}, "Si_O_Si_bridges": 48, "oxygens_on_one_Si": 0, "O_O_bonds": 0}, "structure_from_the_learned_potentials": {"cell_angstrom": [10.5, 10.5, 29.0], "elements": "Si O O Si O O O O O O O O O O Si O O O O Si O Si O Si O O O Si O O Si O Si Si O O O O O Si O O Si Si Si Si Si O O O O O O Si Si O O O Si Si Si Si O O O O O O Si Si O O O O Hf O O Hf Hf O O Hf O O O O O Hf Hf O O Hf Hf O O Hf O O O O O Hf O O O Hf Hf Hf O O Hf O O O Hf O O O O O O O O Hf O Hf Hf Hf Hf O O O O O O O O Hf Hf Hf Hf O O O V O O O O O V O O V Be O V O O O O V Be O V O O O O", "tags": "1001111100110100100000001010110110011001000101000001100100111100111110012212212222211111122211212111212122211212122211221122112121112212122211111111111111111111111111111", "positions_angstrom": [[5.403, 5.211, 9.728], [6.033, 1.217, 6.128], [3.886, 8.082, 8.444], [3.253, 4.341, 11.64], [1.317, 1.172, 11.794], [0.267, 6.622, 11.59], [10.296, 0.391, 9.651], [6.802, 4.562, 10.277], [4.447, 2.524, 7.854], [1.002, 2.716, 5.091], [2.757, 8.969, 15.446], [7.595, 2.2, 11.092], [8.086, 0.843, 7.813], [1.313, 7.86, 9.46], [3.244, 1.565, 8.384], [6.092, 9.52, 7.66], [1.634, 4.427, 11.473], [9.304, 9.105, 7.862], [6.905, 5.936, 5.856], [1.547, 9.244, 5.695], [5.449, 5.414, 8.107], [9.769, 4.477, 8.323], [0.288, 3.91, 7.223], [2.596, 6.413, 5.818], [6.511, 0.035, 12.217], [10.462, 9.365, 5.415], [7.916, 10.164, 10.072], [6.982, 0.121, 6.83], [1.614, 6.533, 16.717], [4.097, 4.338, 10.234], [2.14, 1.703, 5.706], [9.304, 4.326, 11.443], [4.236, 7.034, 11.784], [4.805, 9.402, 8.631], [7.857, 9.764, 5.762], [8.852, 3.371, 9.081], [4.983, 8.319, 12.482], [8.753, 5.523, 7.633], [1.642, 5.239, 5.22], [2.882, 1.462, 11.509], [5.622, 3.816, 5.955], [9.032, 7.354, 5.799], [8.516, 5.862, 6.069], [7.797, 0.611, 11.403], [4.952, 2.414, 6.304], [0.121, 0.201, 11.273], [9.152, 8.893, 6.227], [4.192, 6.049, 5.798], [2.104, 0.169, 5.154], [2.278, 7.878, 5.113], [9.487, 4.816, 5.208], [2.923, 1.836, 9.932], [0.606, 9.198, 11.591], [5.515, 5.344, 6.471], [2.284, 7.912, 8.195], [5.254, 9.507, 10.159], [2.138, 6.531, 7.373], [2.01, 1.713, 7.342], [8.954, 10.382, 8.832], [1.228, 7.82, 11.065], [0.204, 5.098, 11.036], [8.113, 3.622, 10.513], [3.814, 0.082, 8.222], [1.738, 9.137, 7.298], [0.199, 5.186, 9.428], [9.26, 0.494, 12.118], [5.168, 6.635, 10.5], [3.847, 0.242, 11.925], [5.151, 9.776, 11.742], [0.465, 4.179, 5.633], [3.65, 2.209, 5.356], [3.886, 5.583, 12.507], [7.332, 10.102, 23.843], [2.084, 3.091, 23.86], [7.593, 8.27, 19.795], [2.084, 10.096, 23.848], [4.527, 6.588, 23.909], [2.308, 8.391, 19.851], [5.956, 3.091, 22.369], [9.771, 3.095, 23.906], [7.331, 3.098, 23.836], [0.711, 10.096, 22.376], [9.773, 6.598, 23.9], [0.785, 6.96, 20.279], [1.787, 1.209, 15.734], [8.773, 10.073, 19.719], [3.897, 5.201, 18.46], [4.833, 3.357, 18.534], [7.741, 4.751, 19.71], [2.084, 6.598, 23.859], [4.527, 3.086, 23.904], [0.713, 3.097, 22.385], [0.088, 3.244, 18.581], [8.793, 2.855, 19.521], [10.096, 4.846, 22.091], [4.909, 10.106, 18.535], [2.12, 8.344, 21.896], [1.024, 10.106, 20.217], [6.247, 10.057, 20.283], [6.388, 4.793, 18.298], [7.368, 8.345, 21.891], [10.449, 6.599, 18.531], [10.095, 8.347, 22.085], [3.336, 6.561, 20.4], [2.123, 4.848, 21.903], [8.626, 8.346, 23.473], [3.376, 1.338, 23.482], [7.496, 1.255, 19.804], [3.517, 9.961, 20.068], [7.37, 4.854, 21.887], [2.39, 1.304, 19.718], [4.527, 10.088, 23.907], [1.27, 4.962, 18.914], [9.773, 10.096, 23.899], [8.623, 1.346, 23.47], [7.367, 1.347, 21.885], [6.313, 8.486, 18.238], [8.781, 6.554, 19.87], [10.095, 1.349, 22.086], [4.84, 1.339, 22.085], [4.225, 6.7, 16.184], [5.505, 3.369, 14.088], [4.845, 4.842, 22.094], [3.376, 8.338, 23.482], [6.31, 3.066, 20.159], [5.394, 6.602, 18.026], [8.623, 4.846, 23.474], [10.272, 10.059, 18.365], [5.957, 10.092, 22.374], [0.994, 2.843, 20.314], [7.957, 3.912, 15.693], [6.226, 6.649, 20.092], [2.12, 1.351, 21.897], [4.844, 8.34, 22.091], [3.482, 3.508, 20.199], [7.333, 6.597, 23.853], [0.695, 1.311, 18.35], [0.714, 6.597, 22.382], [5.962, 6.592, 22.379], [3.379, 4.839, 23.487], [7.295, 10.42, 16.238], [2.662, 2.885, 17.69], [8.953, 8.013, 17.838], [9.266, 4.858, 18.065], [1.874, 2.826, 16.135], [4.416, 1.499, 19.139], [3.069, 0.136, 17.571], [2.89, 3.481, 14.963], [6.851, 6.53, 16.548], [9.425, 6.158, 15.838], [2.882, 7.575, 16.611], [3.432, 2.817, 12.336], [4.009, 1.108, 14.613], [3.469, 0.055, 15.851], [9.278, 4.566, 16.341], [2.763, 7.636, 11.503], [6.568, 2.986, 15.349], [0.221, 3.548, 16.449], [7.926, 8.684, 15.317], [5.505, 2.866, 16.686], [1.009, 8.452, 18.194], [2.739, 5.048, 19.939], [4.039, 2.679, 14.156], [3.695, 8.038, 18.229], [8.285, 7.325, 16.29], [9.11, 0.174, 16.918], [5.139, 10.03, 16.372], [6.699, 0.763, 18.044], [7.166, 1.382, 14.991]]}, "structure_after_r2SCAN": {"cell_angstrom": [10.5, 10.5, 29.0], "elements": "Si O O Si O O O O O O O O O O Si O O O O Si O Si O Si O O O Si O O Si O Si Si O O O O O Si O O Si Si Si Si Si O O O O O O Si Si O O O Si Si Si Si O O O O O O Si Si O O O O Hf O O Hf Hf O O Hf O O O O O Hf Hf O O Hf Hf O O Hf O O O O O Hf O O O Hf Hf Hf O O Hf O O O Hf O O O O O O O O Hf O Hf Hf Hf Hf O O O O O O O O Hf Hf Hf Hf O O O V O O O O O V O O V Be O V O O O O V Be O V O O O O", "tags": "1001111100110100100000001010110110011001000101000001100100111100111110012212212222211111122211212111212122211212122211221122112121112212122211111111111111111111111111111", "positions_angstrom": [[5.404, 5.214, 9.722], [6.033, 1.217, 6.128], [3.886, 8.082, 8.444], [3.228, 4.353, 11.586], [1.313, 1.167, 11.795], [0.277, 6.619, 11.596], [10.29, 0.395, 9.654], [6.796, 4.552, 10.263], [4.447, 2.524, 7.854], [1.002, 2.716, 5.091], [2.669, 9.156, 15.227], [7.589, 2.191, 11.069], [8.086, 0.843, 7.813], [1.312, 7.857, 9.458], [3.244, 1.565, 8.384], [6.092, 9.52, 7.66], [1.612, 4.409, 11.431], [9.304, 9.105, 7.862], [6.905, 5.936, 5.856], [1.547, 9.244, 5.695], [5.449, 5.414, 8.107], [9.769, 4.477, 8.323], [0.288, 3.91, 7.223], [2.596, 6.413, 5.818], [6.505, 0.032, 12.208], [10.462, 9.365, 5.415], [7.916, 10.156, 10.069], [6.982, 0.121, 6.83], [1.567, 6.711, 16.459], [4.082, 4.351, 10.192], [2.14, 1.703, 5.706], [9.292, 4.323, 11.436], [4.227, 7.041, 11.769], [4.805, 9.402, 8.631], [7.857, 9.764, 5.762], [8.859, 3.364, 9.076], [4.981, 8.317, 12.477], [8.753, 5.523, 7.633], [1.642, 5.239, 5.22], [2.874, 1.457, 11.494], [5.622, 3.816, 5.955], [9.032, 7.354, 5.799], [8.516, 5.862, 6.069], [7.791, 0.606, 11.396], [4.952, 2.414, 6.304], [0.113, 0.2, 11.275], [9.152, 8.893, 6.227], [4.192, 6.049, 5.798], [2.104, 0.169, 5.154], [2.278, 7.878, 5.113], [9.487, 4.816, 5.208], [2.9, 1.837, 9.921], [0.585, 9.193, 11.583], [5.515, 5.344, 6.471], [2.284, 7.912, 8.195], [5.265, 9.499, 10.153], [2.138, 6.531, 7.373], [2.01, 1.713, 7.342], [8.953, 10.38, 8.833], [1.225, 7.823, 11.063], [0.187, 5.102, 11.032], [8.108, 3.615, 10.502], [3.814, 0.082, 8.222], [1.738, 9.137, 7.298], [0.177, 5.205, 9.426], [9.251, 0.496, 12.114], [5.174, 6.634, 10.499], [3.838, 0.232, 11.89], [5.147, 9.769, 11.732], [0.465, 4.179, 5.633], [3.65, 2.209, 5.356], [3.841, 5.592, 12.462], [7.303, 10.297, 23.605], [2.055, 3.286, 23.622], [7.546, 8.476, 19.558], [2.055, 10.29, 23.61], [4.498, 6.782, 23.671], [2.265, 8.585, 19.612], [5.927, 3.286, 22.131], [9.742, 3.289, 23.668], [7.302, 3.293, 23.598], [0.682, 10.291, 22.138], [9.744, 6.793, 23.662], [0.762, 7.139, 20.04], [1.695, 1.388, 15.524], [8.731, 10.271, 19.456], [3.821, 5.395, 18.207], [4.776, 3.562, 18.316], [7.681, 4.963, 19.471], [2.055, 6.793, 23.621], [4.498, 3.28, 23.666], [0.684, 3.292, 22.147], [0.031, 3.445, 18.351], [8.743, 3.062, 19.296], [10.068, 5.04, 21.853], [4.86, 10.312, 18.329], [2.091, 8.538, 21.658], [0.98, 10.299, 19.965], [6.21, 10.258, 20.049], [6.32, 4.989, 18.073], [7.339, 8.54, 21.653], [10.39, 6.794, 18.308], [10.066, 8.542, 21.847], [3.308, 6.749, 20.173], [2.094, 5.043, 21.665], [8.597, 8.541, 23.235], [3.347, 1.533, 23.244], [7.467, 1.46, 19.571], [3.478, 10.148, 19.858], [7.341, 5.048, 21.649], [2.327, 1.494, 19.485], [4.498, 10.283, 23.669], [1.204, 5.163, 18.66], [9.744, 10.291, 23.661], [8.594, 1.541, 23.232], [7.338, 1.541, 21.647], [6.255, 8.687, 18.011], [8.741, 6.762, 19.643], [10.066, 1.544, 21.848], [4.811, 1.534, 21.847], [4.192, 6.915, 15.957], [5.447, 3.563, 13.889], [4.816, 5.037, 21.856], [3.347, 8.532, 23.244], [6.262, 3.255, 19.92], [5.336, 6.805, 17.787], [8.594, 5.04, 23.236], [10.224, 10.254, 18.103], [5.929, 10.286, 22.136], [0.962, 3.059, 20.072], [7.901, 4.11, 15.472], [6.197, 6.841, 19.85], [2.091, 1.545, 21.659], [4.815, 8.534, 21.853], [3.45, 3.73, 19.976], [7.304, 6.792, 23.614], [0.61, 1.515, 18.123], [0.685, 6.791, 22.144], [5.933, 6.787, 22.141], [3.35, 5.034, 23.249], [7.222, 10.603, 16.025], [2.568, 3.075, 17.476], [8.89, 8.19, 17.579], [9.202, 5.067, 17.824], [1.792, 3.009, 15.917], [4.338, 1.702, 18.905], [2.969, 0.322, 17.377], [2.818, 3.67, 14.757], [6.814, 6.727, 16.342], [9.374, 6.347, 15.568], [2.82, 7.761, 16.384], [3.424, 2.834, 12.272], [3.937, 1.298, 14.464], [3.373, 0.227, 15.671], [9.221, 4.768, 16.103], [2.766, 7.67, 11.489], [6.514, 3.179, 15.142], [0.148, 3.743, 16.217], [7.842, 8.878, 15.07], [5.452, 3.042, 16.473], [0.959, 8.63, 17.948], [2.684, 5.254, 19.693], [3.986, 2.842, 14.005], [3.633, 8.204, 18.01], [8.238, 7.516, 16.025], [9.045, 0.355, 16.672], [5.052, 10.217, 16.177], [6.645, 0.962, 17.827], [7.096, 1.568, 14.781]]}, "run_times": ["melt and quench of 2 cells with the learned potential PET-MAD, 64 runs (169 atoms): 3,076 to 5,686 s each on 4 vCPUs (AMD EPYC, Intel Xeon).", "r²SCAN relaxation, 127 runs (169 atoms): 107 to 1,197 s each on 16 vCPUs (AMD EPYC, Intel Xeon).", "HSE06 single point, 4 runs (169 atoms): 589 to 665 s each on 16 vCPUs (AMD EPYC)."]}